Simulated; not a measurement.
{"formula": "AgPdAs2O7", "space_group": "C2", "property": "orbital make-up of the electronic states", "method": {"name": "r²SCAN, with Löwdin's projections of the states", "program": "our DFT code", "known_error": "In our tests on 61 crystals, our DFT code and VASP agreed within 0.05 eV on a centre and 1 point on a share nine times in ten, but another choice of orbitals often changes a share by 10 to 60% of itself, and typically moves a centre by 0.1 eV, or by 0.3 for an early metal's d and 0.7 for a metal's p."}, "notes": ["Our DFT code projects the states on free atoms' orbitals, made orthogonal by Löwdin's method, and our own script averages over energy, so counts and shares are approximate.", "A shell's centre is the mean energy of the middle 80% of its filled states, over all its element's atoms, and its marks are the means around their 10% and 90% points. Its count includes its share of the bonds, so a formally empty shell has one too.", "What a shell has below the lowest energy that is counted, as in the 2s bands of N, O and F, is left out, so its count can be short.", "Energies are from the valence-band top, and states are counted down to −12 eV, or −17 for As 4s. A shell may have gaps between its marks, so its centre is a mean and needn't be a level. Weight in a distant band can pull a mark far out, and the centre too.", "The shares of the highest filled and the lowest empty state are means over any states that are degenerate with them. Those within 0.3 eV can differ, since a flatter band nearby can outweigh that state.", "The rest of the states lies in shells that aren't named, such as most elements' outer s, or in no orbital, as between the atoms. Most metals' empty p shells aren't projected on, so their neighbours' counts and shares take in part of that weight.", "The remaining notes are on the crystal's structure and ground state.", "r²SCAN can choose the wrong magnetic order, or give one to a crystal that really has none."], "caution": "The crystal's structure or ground state is in some doubt; see the notes after the results.", "structure": {"cell": {"a": 6.909, "b": 8.795, "c": 4.739, "beta": 98.82}, "sites": [["Ag", "2a", 0, 0, 0], ["Pd", "2a", 0, 0.6092, 0], ["As", "4c", 0.222, 0.272, 0.417], ["O", "2b", 0, 0.1992, 0.5], ["O", "4c", 0.1263, 0.7872, 0.2697], ["O", "4c", 0.1935, 0.4344, 0.2375], ["O", "4c", 0.2256, 0.6163, 0.7777]], "relaxed_in": "r²SCAN", "starting_structure": "a calculated one from the Open Quantum Materials Database"}, "values": {"filled_shells": {"Ag 4d": {"electrons_per_atom": 9.8, "centre_eV": -1.47, "lower_mark_eV": -3.7, "upper_mark_eV": -0.5}, "Pd 4d": {"electrons_per_atom": 8.2, "centre_eV": -3.14, "lower_mark_eV": -6.4, "upper_mark_eV": -1.0}, "As 4s": {"electrons_per_atom": 0.6, "centre_eV": -10.12, "lower_mark_eV": -11.4, "upper_mark_eV": -5.7}, "As 4p": {"electrons_per_atom": 1.2, "centre_eV": -6.21, "lower_mark_eV": -8.4, "upper_mark_eV": -2.8}, "O 2p": {"electrons_per_atom": 4.9, "centre_eV": -4.1, "lower_mark_eV": -7.6, "upper_mark_eV": -1.5}}, "shares_within_0.3_eV_of_the_valence_band_top_percent": {"Ag 4d": 50, "O 2p": 34, "Pd 4d": 11, "As 4p": 1, "the rest": 4}, "shares_within_0.3_eV_of_the_conduction_band_bottom_percent": {"Pd 4d": 42, "O 2p": 38, "Ag 4d": 8, "As 4p": 3, "As 4s": 1, "the rest": 9}, "shares_of_the_highest_filled_state_percent": {"Ag 4d": 44, "O 2p": 41, "Pd 4d": 12, "As 4p": 1, "the rest": 2}, "shares_of_the_lowest_empty_state_percent": {"Pd 4d": 42, "O 2p": 34, "Ag 4d": 10, "As 4s": 2, "As 4p": 2, "the rest": 9}}, "ground_state": {"method": "r²SCAN", "program": "our DFT code", "energy_above_hull_meV_per_atom": 60, "magnetic_order": "antiferromagnetic"}, "notes_on_the_results": {"notes": ["The remaining notes are on the crystal's structure and ground state.", "Without a U, the gap in r²SCAN of a compound with moments on an open d shell can be several times too narrow."]}, "run_times": {"this_property": ["Our DFT code, r²SCAN single point with density of states (22 atoms, 108 k-points, 726-point k-mesh for the density of states, spin-polarised): 3.8 min on 16 vCPUs (AMD EPYC)."]}}